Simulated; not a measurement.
{"formula": "Mo6AlSi", "space_group": "Pm-3", "property": "optical response and colour of a metal", "method": {"name": "r²SCAN", "program": "dft", "known_error": "In our tests on 21 metals, its reflectance near 633 nm missed the measured one by 4 percentage points in the median, but by 19 to 28 in copper, TiN and AuAl₂, and in an earlier test by 38 in VN."}, "notes": ["The spectrum is that of independent particles, without local fields or spin–orbit coupling. The free electrons' damping isn't calculated, but taken as 0.1 eV. The transitions between bands are smeared by 0.1 eV, and their lifetimes, which would smooth peaks and dips, are left out.", "A reflectance is a flat surface's at normal incidence, and the colour is that of its mirror reflection in daylight. They and ε are means over polarisations. The film is free-standing and has that mean ε, and the sunlight is AM1.5G. The sphere is far smaller than the wavelength, and a value for a range is a mean over photon energy.", "The lowest plasmon is taken as the first energy at which ε₁ rises through zero with an ε₂ under 2, or under 5 if that zero is sharp. The strongest peak of energy loss can lie far higher. Over 8 eV ε₁ often grazes zero, so the plasmon can be many eV wide, and another zero could have counted. Its energy hasn't been tested against measurement."], "structure": {"cell": {"a": 4.916}, "sites": [["Mo", "6f", 0.2519, 0, 0.5], ["Al", "1a", 0, 0, 0], ["Si", "1b", 0.5, 0.5, 0.5]], "relaxed_in": "r²SCAN", "starting_structure": "a calculated one from the Materials Project"}, "values": {"unscreened_plasma_energy_of_free_electrons_eV": 5.13, "lowest_plasmon_eV": 21.86, "interband_onset_eV": null, "reflectance_percent": {"450 nm": 56, "550 nm": 59, "633 nm": 59, "650 nm": 60}, "permittivity_at_633_nm": {"ε1": 4.9, "ε2": 33}, "interband_ε2": {"0.5 eV": 60, "0.75 eV": 53, "1 eV": 42, "1.25 eV": 38, "1.5 eV": 36, "2 eV": 32, "3 eV": 24, "5 eV": 14}, "colour_CIELAB": {"L*": 81, "a*": -1, "b*": 2, "C*": 2}, "sunlight_absorbed_by_an_opaque_piece_percent": 38, "daylight_through_a_10_nm_film_percent": 13, "absorption_of_a_small_sphere_in_water_um2_per_um3": {"400 to 700 nm": 9.0, "700 to 1350 nm": 3.6}, "mean_interband_ε2_from_800_to_2500_nm": 45}, "ground_state": {"method": "r²SCAN", "program": "dft", "energy_above_hull_meV_per_atom": 0, "magnetic_order": "none"}, "notes_on_the_results": {"notes": ["The mean ε₁ first rises through zero at 1.02 eV, but with an ε₂ of 44 that is too damped to count as a plasmon. The lowest zero that is sharp, or has little loss, is the plasmon at 21.86 eV.", "The mean ε₂ of the transitions between bands is already over 1 at 0.3 eV, the lowest energy that is looked at, so no onset is given. A clear window, in which it stays under 1 just above the plasmon, is looked for only where the plasmon lies under 5 eV.", "The absorption of a small sphere of it in water has no strong, clear peak between 0.5 and 5 eV, but rises to 37 μm² per μm³ by 5 eV. The sphere's plasmon needs ε₁ near −3.5 and a small ε₂."]}, "run_times": {"this_property": ["r²SCAN single point with independent-particle optics (8 atoms, 500 k-points, 115 bands, k·p interpolation between the k-points): 39 s on 4 vCPUs (AMD EPYC)."]}}